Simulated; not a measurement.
{"formula": "CeAu2Br6", "space_group": "C2/c", "property": "magnetic ground state among collinear orders", "method": {"name": "r²SCAN+rVV10", "program": "dft", "known_error": "On compounds of Ce, Yb and the actinides in our tests, it told rightly whether a magnet has a net moment or is an antiferromagnet in 29 of 41, and gave moments to 30 of 43 that have no magnetic order. Its competing phases and elements may have used any of our builds. Put on one zero, their energies agreed within 0.13 meV per atom in nine of ten, but about one magnetic run in fifty ended in another state."}, "notes": ["The values leave out spin–orbit coupling.", "r²SCAN leaves the 4f electron of trivalent Ce at the Fermi level, which can make an insulator a metal. A partly filled 4f shell has several states in r²SCAN, and a calculation can end in one that is up to 0.1 eV per atom above the lowest.", "The ground state's two gaps alone don't show whether spin–orbit coupling has inverted the bands."], "caution": "Some of these results are doubtful; see the notes after them.", "structure": {"cell": {"a": 13.064, "b": 12.784, "c": 6.911, "beta": 100.18}, "sites": [["Ce", "4e", 0, 0.105, 0.25], ["Au", "8f", 0.1127, 0.4978, 0.3298], ["Br", "8f", 0.1231, 0.0664, 0.6274], ["Br", "8f", 0.1246, 0.367, 0.5879], ["Br", "8f", 0.1286, 0.2369, 0.1123]], "relaxed_in": "r²SCAN+rVV10", "starting_structure": "a calculated one from the Alexandria database"}, "values": {"magnetic_order": "none", "kind_of_order_is_decided_in_this_method": true, "net_moment_μB_per_formula_unit": 0.0}, "ground_state": {"method": "r²SCAN+rVV10", "program": "dft", "energy_above_hull_meV_per_atom": 87}, "notes_on_the_results": {"notes": ["The crystal's relaxation moved far from the starting structure.", "No lower state came from starting with parallel or opposed spins.", "In r²SCAN+rVV10, a gap as narrow as this crystal's is often half the real one, or less.", "Its Ce comes out tetravalent, with no moment, which is doubtful in a compound without N, O, F or Cl: in our tests Ce was trivalent in all 30 such compounds that had a gap and a measured structure, though most of their formulas ask for that. So the real crystal, if it exists, may have moments on Ce, and then a narrower gap or none, whatever the method's usual error."]}}